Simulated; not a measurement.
{"material": "amorphous SiO₂/largely crystalline HfO₂ with an oxide layer of 75% Al and 25% Sr", "family": "dipole layers between amorphous silica and largely crystalline hafnia", "design": {"dopant": "Al", "codopant": "Sr", "share": 25}, "added_cations_1e14_per_cm2": {"Al": 5.44, "Sr": 1.81}, "method": "Learned potentials made this structure. NEP89 quenched the two films, and PET-MAD relaxed them, and then, with every mass set to 25 u, melted the middle of the stack at 5000 K, held it at 3200 K for 4.5 ps, cooled it to 1400 K in 9 ps and then to 100 K, and relaxed it. r²SCAN at 500 eV (PAW, Γ point, dipole correction) then relaxed it for up to 12 steps, towards 0.12 eV/Å. Atoms tagged 0 stayed where the potentials put them, and those tagged 2 moved as one body. The undoped stacks' and crystalline oxides' values were calculated beforehand in the DFT code, with the same PAW files. A threshold shift is the vacuum step of a blank, which is the same stack with a layer of HfO₂, less this stack's.", "check_against_measurements": "This method missed its check: for six elements, differences between mean shifts were 0.32 V off, where 0.25 was allowed and predicting no change gives 0.44. That supports a large change's direction, and not its size. The other quantities are unchecked. Measured with Al alone, in other stacks: +40 mV for each 10¹⁴/cm² (Suarez-Segovia et al., IEEE Electron Device Letters), and +0.12 V for 0.56 nm of its oxide (Zheng et al., IEEE Transactions on Electron Devices, 2022). Measured with Sr alone, in other stacks: the most negative of five caps of unknown dose (Kirsch et al., Applied Physics Letters, 2008), whose shifts were 0.25 to 0.6 V in size (Sivasubramani et al., VLSI Symposium 2007).", "limits": "There is no silicon channel, gate metal or fixed charge, and the layer was put at the interface by hand. The potentials have no explicit long-range electrostatics. PET-MAD's energies favour large dipoles more than r²SCAN's do, so it probably exaggerates differences between layers. The slab's free faces can set its gap. The melt's height is fixed by an assumed volume for each oxide, which the added thickness mostly repeats.", "note": "This is one small glass. Its step scatters from glass to glass by 0.6 to 1.2 V, depending on the layer, so only the mean of many is a prediction. A state's shares are as the DFT code divides it among the atoms, and another division would give other shares.", "zero_of_the_shifts": "The blank only adds HfO₂ to HfO₂, which should shift nothing, yet its vacuum step lies 0.26 ± 0.05 V from that of the stack with no layer, for an unknown cause. So the zero of these shifts is unsure by about that much, and those from the blank were mostly more negative than the measured ones. This layer's mean shift is negative from the blank and positive from the stack with no layer, so the calculation doesn't show which way it moves a threshold.", "threshold_shift_of_all_cells_V": {"mean": -0.218, "standard_error": 0.081, "cells": 128, "mean_from_the_stack_with_no_layer": 0.046}, "r2SCAN": {"vacuum_step_hafnia_less_silica_eV": -1.234, "slab_gap_eV": 4.542, "highest_filled_state_shares": {"O": 0.95, "Si": 0.04, "Hf": 0.0, "Al": 0.0, "Sr": 0.01}, "lowest_empty_state_shares": {"O": 0.4, "Si": 0.0, "Hf": 0.6, "Al": 0.0, "Sr": 0.0}, "threshold_shift_V": -0.184, "largest_force_left_eV_per_angstrom": 0.063, "dopants": {"Al": {"effective_coordination_number": 4.06, "oxygen_bond_angstrom": 1.781, "share_of_its_oxygens_on_Si": 0.32, "share_of_its_oxygens_on_Hf": 0.63}, "Sr": {"effective_coordination_number": 4.68, "oxygen_bond_angstrom": 2.553, "share_of_its_oxygens_on_Si": 0.75, "share_of_its_oxygens_on_Hf": 0.62}}, "Si_O_Si_bridges": 42, "oxygens_on_one_Si": 12, "O_O_bonds": 0}, "structure_from_the_learned_potentials": {"cell_angstrom": [10.5, 10.5, 29.0], "elements": "O O O O O O Si O O O O O Si Si O O Si O O Si O O Si Si O O O Si O Si Si O O O O O Si O O O Si O O Si Si Si O Si Si Si Si Si O O Si Si O O O O O Si O O Si O O O O O O O Hf O Hf Hf O Hf Hf Hf O Hf O O O O O O O Hf Hf O Hf Hf O O O O Hf O O O Hf O O O O Hf O O O O O Hf O O O Hf Hf Hf O Hf O O O Hf Hf O O O O O O O O O O Hf Hf O O O Hf O Al O O O Sr O Al Al Al O Al O Al O O O O O Sr", "tags": "1101110100001111010000111111010101100110101000101111100111111001100000012111212122221221212121112122112121121112211121111222212211221222212111221111111111111111111", "positions_angstrom": [[8.354, 5.01, 10.924], [4.069, 9.527, 12.575], [5.738, 10.232, 6.477], [6.914, 5.352, 15.194], [1.673, 5.031, 11.094], [4.68, 0.833, 10.818], [6.43, 6.566, 7.705], [4.377, 5.246, 10.857], [1.25, 0.537, 7.59], [0.655, 1.933, 5.469], [3.642, 8.702, 6.915], [6.142, 5.999, 9.227], [4.906, 4.195, 11.968], [4.969, 6.556, 10.172], [10.066, 1.288, 9.251], [5.5, 1.108, 13.4], [0.728, 7.141, 8.106], [2.275, 1.798, 9.636], [9.621, 7.134, 5.559], [8.644, 1.46, 8.444], [10.139, 5.967, 7.863], [3.02, 0.403, 5.797], [5.366, 4.91, 14.915], [10.027, 2.953, 13.325], [2.155, 4.897, 13.671], [8.767, 2.847, 12.261], [6.669, 9.73, 11.903], [2.088, 4.027, 12.322], [0.461, 9.756, 5.364], [6.788, 9.912, 16.19], [0.999, 1.764, 8.626], [3.549, 3.281, 12.164], [2.16, 6.698, 7.453], [0.97, 7.257, 9.676], [6.281, 3.474, 11.487], [4.944, 6.432, 6.99], [1.363, 0.512, 5.973], [7.943, 2.55, 9.59], [0.308, 7.032, 14.598], [7.773, 0.113, 8.218], [3.413, 0.598, 9.828], [8.379, 9.39, 6.047], [7.725, 7.13, 12.709], [7.14, 9.61, 7.104], [4.124, 10.233, 6.854], [3.674, 7.267, 7.626], [5.486, 0.358, 16.224], [10.28, 2.947, 6.454], [1.21, 6.588, 11.112], [6.98, 8.175, 11.624], [2.623, 9.154, 11.934], [7.856, 3.428, 11.004], [8.127, 7.735, 10.49], [0.056, 8.493, 7.51], [9.87, 8.713, 6.058], [5.271, 0.109, 12.205], [1.483, 9.63, 12.977], [2.328, 7.527, 11.835], [5.097, 3.431, 15.439], [1.78, 5.693, 16.218], [10.016, 4.288, 14.261], [9.252, 5.818, 6.507], [8.962, 2.128, 6.992], [5.532, 7.562, 11.27], [8.684, 6.51, 11.482], [9.746, 4.379, 5.863], [3.961, 7.389, 9.221], [6.796, 8.162, 7.768], [7.65, 5.815, 6.912], [4.055, 0.388, 8.348], [0.745, 3.134, 7.77], [2.568, 9.844, 10.453], [5.135, 6.658, 22.106], [8.618, 4.175, 19.764], [5.108, 0.482, 18.347], [8.561, 5.632, 18.267], [5.134, 2.774, 23.579], [6.834, 8.258, 19.508], [3.384, 4.07, 23.209], [10.31, 0.654, 16.051], [1.635, 2.774, 23.582], [6.886, 9.321, 23.207], [10.385, 0.291, 21.821], [6.884, 2.82, 21.625], [6.865, 9.621, 17.874], [5.137, 8.026, 23.577], [5.134, 10.466, 23.631], [3.572, 1.791, 18.041], [3.383, 2.819, 21.624], [1.595, 5.665, 18.308], [3.385, 9.32, 23.207], [8.53, 9.431, 19.838], [6.882, 4.07, 23.209], [10.333, 3.047, 19.408], [5.19, 9.439, 19.782], [3.346, 4.556, 18.072], [3.385, 0.292, 21.817], [6.837, 1.764, 18.087], [8.633, 6.656, 22.107], [10.388, 8.07, 21.62], [1.628, 9.578, 19.543], [8.666, 1.683, 20.031], [10.385, 9.318, 23.208], [1.575, 1.674, 19.692], [3.386, 5.542, 21.82], [3.372, 7.078, 17.895], [5.151, 1.696, 20.032], [1.634, 6.656, 22.105], [9.732, 1.966, 17.685], [1.632, 0.867, 16.639], [6.879, 4.502, 17.931], [8.635, 8.025, 23.578], [8.634, 10.467, 23.636], [6.849, 3.123, 19.569], [6.634, 6.997, 17.797], [3.474, 9.809, 18.021], [10.386, 2.818, 21.627], [8.473, 0.458, 18.451], [10.434, 8.526, 19.458], [3.338, 3.111, 19.526], [10.061, 9.871, 17.888], [5.136, 1.407, 22.106], [3.386, 8.069, 21.622], [1.634, 5.216, 23.632], [5.134, 5.216, 23.634], [5.068, 5.617, 18.278], [1.635, 1.406, 22.109], [8.636, 2.775, 23.582], [8.61, 6.916, 19.801], [5.136, 4.218, 19.769], [8.631, 5.216, 23.635], [6.883, 5.542, 21.819], [1.652, 6.992, 19.947], [6.888, 8.071, 21.621], [1.634, 8.024, 23.576], [6.887, 0.294, 21.819], [1.636, 10.465, 23.634], [3.351, 8.397, 19.487], [10.384, 4.07, 23.211], [6.768, 8.541, 15.396], [5.126, 6.887, 19.909], [1.539, 4.187, 19.754], [8.637, 1.407, 22.11], [10.382, 5.542, 21.821], [10.18, 7.683, 16.156], [2.715, 8.26, 15.18], [0.298, 7.347, 17.817], [10.494, 9.265, 15.395], [7.372, 2.713, 15.624], [9.908, 1.75, 14.424], [2.135, 0.518, 18.314], [3.124, 6.898, 16.082], [7.074, 6.929, 15.957], [0.943, 2.871, 12.501], [0.847, 5.364, 14.697], [8.14, 0.331, 16.128], [1.255, 8.551, 14.315], [5.118, 5.051, 13.327], [8.748, 6.759, 16.466], [10.311, 4.661, 17.967], [10.254, 6.624, 11.845], [4.672, 6.055, 15.912], [3.733, 1.456, 14.951]]}, "structure_after_r2SCAN": {"cell_angstrom": [10.5, 10.5, 29.0], "elements": "O O O O O O Si O O O O O Si Si O O Si O O Si O O Si Si O O O Si O Si Si O O O O O Si O O O Si O O Si Si Si O Si Si Si Si Si O O Si Si O O O O O Si O O Si O O O O O O O Hf O Hf Hf O Hf Hf Hf O Hf O O O O O O O Hf Hf O Hf Hf O O O O Hf O O O Hf O O O O Hf O O O O O Hf O O O Hf Hf Hf O Hf O O O Hf Hf O O O O O O O O O O Hf Hf O O O Hf O Al O O O Sr O Al Al Al O Al O Al O O O O O Sr", "tags": "1101110100001111010000111111010101100110101000101111100111111001100000012111212122221221212121112122112121121112211121111222212211221222212111221111111111111111111", "positions_angstrom": [[8.217, 4.886, 10.915], [3.902, 9.484, 12.612], [5.738, 10.232, 6.477], [6.527, 4.974, 15.008], [1.525, 4.926, 10.904], [4.641, 0.7, 10.811], [6.43, 6.566, 7.705], [4.217, 5.104, 10.623], [1.25, 0.537, 7.59], [0.655, 1.933, 5.469], [3.642, 8.702, 6.915], [6.142, 5.999, 9.227], [4.658, 4.031, 11.75], [4.902, 6.457, 10.141], [10.058, 1.317, 9.258], [5.435, 0.996, 13.357], [0.728, 7.141, 8.106], [2.262, 1.746, 9.645], [9.621, 7.134, 5.559], [8.644, 1.46, 8.444], [10.139, 5.967, 7.863], [3.02, 0.403, 5.797], [4.966, 4.589, 14.721], [9.794, 2.726, 13.117], [1.902, 4.683, 13.461], [8.471, 2.626, 12.144], [6.531, 9.537, 11.959], [1.853, 3.846, 12.097], [0.461, 9.756, 5.364], [6.383, 9.544, 15.931], [0.999, 1.764, 8.626], [3.309, 3.104, 11.896], [2.16, 6.698, 7.453], [0.938, 7.286, 9.669], [6.069, 3.349, 11.315], [4.944, 6.432, 6.99], [1.363, 0.512, 5.973], [7.845, 2.525, 9.485], [0.023, 6.796, 14.365], [7.773, 0.113, 8.218], [3.368, 0.52, 9.815], [8.379, 9.39, 6.047], [7.645, 6.943, 12.748], [7.14, 9.61, 7.104], [4.124, 10.233, 6.854], [3.674, 7.267, 7.626], [5.064, -0.032, 15.956], [10.28, 2.947, 6.454], [1.124, 6.493, 11.044], [6.852, 7.982, 11.698], [2.491, 9.049, 11.904], [7.659, 3.334, 10.903], [7.981, 7.611, 10.533], [0.056, 8.493, 7.51], [9.87, 8.713, 6.058], [5.172, -0.035, 12.192], [1.301, 9.51, 12.899], [2.234, 7.409, 11.823], [4.619, 3.103, 15.154], [1.419, 5.409, 15.991], [9.767, 4.053, 14.038], [9.252, 5.818, 6.507], [8.962, 2.128, 6.992], [5.406, 7.334, 11.376], [8.576, 6.372, 11.474], [9.746, 4.379, 5.863], [3.961, 7.389, 9.221], [6.796, 8.162, 7.768], [7.65, 5.815, 6.912], [4.055, 0.388, 8.348], [0.745, 3.134, 7.77], [2.514, 9.76, 10.428], [4.684, 6.316, 21.83], [8.169, 3.835, 19.488], [4.671, 0.133, 18.078], [8.089, 5.27, 17.997], [4.684, 2.432, 23.303], [6.419, 7.905, 19.228], [2.934, 3.728, 22.933], [9.924, 0.396, 15.816], [1.184, 2.433, 23.305], [6.435, 8.979, 22.93], [9.934, -0.051, 21.544], [6.434, 2.478, 21.348], [6.468, 9.255, 17.594], [4.686, 7.684, 23.301], [4.684, 10.125, 23.355], [3.142, 1.449, 17.77], [2.932, 2.478, 21.348], [1.16, 5.346, 18.067], [2.934, 8.979, 22.93], [8.101, 9.092, 19.546], [6.432, 3.728, 22.933], [9.889, 2.734, 19.132], [4.775, 9.102, 19.492], [2.901, 4.228, 17.826], [2.934, -0.05, 21.541], [6.395, 1.395, 17.816], [8.182, 6.315, 21.831], [9.938, 7.729, 21.344], [1.226, 9.255, 19.356], [8.224, 1.347, 19.753], [9.934, 8.976, 22.932], [1.119, 1.34, 19.404], [2.935, 5.201, 21.544], [2.97, 6.754, 17.666], [4.705, 1.346, 19.757], [1.184, 6.314, 21.828], [9.308, 1.668, 17.407], [1.256, 0.569, 16.344], [6.404, 4.158, 17.709], [8.184, 7.684, 23.302], [8.184, 10.125, 23.36], [6.396, 2.765, 19.283], [6.235, 6.642, 17.522], [3.012, 9.476, 17.763], [9.935, 2.476, 21.351], [8.05, 0.132, 18.177], [10.029, 8.224, 19.202], [2.892, 2.771, 19.249], [9.748, 9.654, 17.7], [4.685, 1.065, 21.83], [2.935, 7.728, 21.346], [1.184, 4.874, 23.356], [4.684, 4.874, 23.357], [4.635, 5.268, 18.037], [1.184, 1.065, 21.832], [8.185, 2.434, 23.306], [8.162, 6.563, 19.526], [4.678, 3.868, 19.524], [8.18, 4.874, 23.359], [6.433, 5.201, 21.543], [1.216, 6.662, 19.691], [6.438, 7.729, 21.345], [1.184, 7.683, 23.3], [6.436, -0.047, 21.543], [1.185, 10.124, 23.358], [2.932, 8.072, 19.234], [9.933, 3.728, 22.935], [6.347, 8.184, 15.117], [4.706, 6.551, 19.651], [1.096, 3.853, 19.501], [8.186, 1.066, 21.834], [9.932, 5.201, 21.545], [9.804, 7.387, 15.901], [2.403, 8.007, 15.006], [-0.067, 7.091, 17.55], [10.124, 8.993, 15.189], [6.85, 2.172, 14.926], [9.668, 1.482, 14.156], [1.671, 0.17, 18.054], [2.76, 6.611, 15.877], [6.702, 6.584, 15.691], [0.677, 2.708, 12.222], [0.565, 5.134, 14.458], [7.742, -0.039, 15.842], [0.954, 8.343, 14.156], [4.8, 4.849, 13.131], [8.374, 6.464, 16.209], [9.881, 4.368, 17.715], [10.155, 6.499, 11.746], [4.276, 5.722, 15.711], [3.293, 1.07, 14.761]]}, "run_times": ["melt and quench of 2 cells with the learned potential PET-MAD, 64 runs (163 atoms): 3,071 to 5,896 s each on 4 vCPUs (AMD EPYC, Intel Xeon).", "r²SCAN relaxation, 128 runs (163 atoms): 116 to 960 s each on 16 vCPUs (AMD EPYC, Intel Xeon).", "HSE06 single point, 4 runs (163 atoms): 497 to 855 s each on 16 vCPUs (AMD EPYC, Intel Xeon)."]}